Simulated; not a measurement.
{"film": "amorphous In–Zn oxide (In:Zn = 1:2)", "defect": "one added H", "method": "Plane-wave PAW DFT in VASP 6.6.1, with the potentials In_d, Ga_d_GW, Zn, O and H, at 450 eV, in a periodic amorphous cell of about 72 metal atoms, made self-consistent at the one k-point (¼, ¼, ¼). Each run begins with a rough one in PBEsol, which in a charged cell gives a BRMIX warning, as it starts from neutral atoms. Every run is a single point at a structure that r²SCAN relaxed in our DFT code, in a cell that a learned potential had quenched. A defect's structure is a minimum from a search about one site. It needn't be the lowest there, nor its charge the stable one. The cell has one defect for about 100 O, and a uniform background cancels any charge. Its O are matched to the perfect film's by the least movement, which also names any vacant site, and a distance from the defect is from the nearest of that site and its H. The O K edge is the absorption of X-rays by one O's 1s electron, in the dipole approximation, as the mean of three polarisations. The cell is made self-consistent, without spin, with a whole 1s electron or half of one taken from that O and from the cell, in the meta-GGA r²SCAN or LAK. With that density held, the empty levels are found at four special k-points. A line's energy is its level, plus the cost in total energy of the whole hole in the same functional, plus one constant for each method, which puts crystalline ZnO's highest peak at 537.6 eV, the median of seven published spectra, which span 1.1 eV. Lines are Gaussians, 1 eV wide at half height, and there are no vibrations or excitations of a second electron. Everything is for 528 to 548 eV. The edge is where the cross-section first reaches 0.25 Mb, the mean energy is weighted by it, and a peak is a maximum that stands out by 3% of the highest. An initial-state shift is the depth of r²SCAN's 1s level with no hole, less the mean in the perfect cell. For that, the levels of the half of the atoms that lie furthest from the defect are aligned with the perfect cell's. The O is the hydroxyl's, or at a vacancy the one within 4 Å whose level the vacancy changes most, up or down. It's compared with the O at the same site of the perfect film. A film's spectrum would be the mean over all its O. The initial-state shifts aren't corrected for the charged defect's periodic images or background. In, Ga and Zn count as bonded to O within 2.65, 2.35 and 2.5 Å, and to H within 2.45, 2.2 and 2.25, and H to O within 1.3.", "film's_making": "The film is modelled by 7 cubic, periodic and stoichiometric cells of 156 atoms, with no surface and no hydrogen of their own. A learned potential cooled each from a melt, at 10 K/ps from 1,900 to 700 K, at no pressure. 1 more of this film's cells was dropped for beginning to crystallise. r²SCAN relaxed the cells to zero pressure, though a cube keeps a shear stress of about 1 GPa, and aged them: it put a vacancy (neutral, and +2) or a proton at each O, or a hydride beside each metal atom, relaxed, undid that and relaxed again, and kept any form that was over 0.04 eV lower with no O–O or metal–metal bond. A wider search can still find lower ones. A sputtered or ALD film isn't made so, and its structure may differ.", "known_errors": "At three sites in r²SCAN with a whole hole, a 3×3×3 mesh in place of the four k-points changed the cross-section by 1% on average, and moved the edge and peaks by at most 0.1 eV, though a faint peak can come or go. No larger cell was tried, and no second code has repeated a spectrum.", "lab_check": "Six measured peaks of crystalline β-Ga₂O₃, In₂O₃ and Mg(OH)₂ were compared with our nearest ones. On the scale that we had fixed beforehand, from the highest peaks of ZnO and MgO, r²SCAN's with a whole hole were 1.0 eV off on average, or 30% of the peaks' spacing, which misses our bar of 15%. That matched different peaks of MgO, so after seeing the spectra we set the scale here on ZnO alone. On it the miss is 0.5 eV (15%) with a whole hole in either functional, which is no fresh test. Half a hole does as well on the oxides, but gives no separate first peak in the hydroxide. The heights weren't checked, and we found no measured spectrum of a film like these or of a defect.", "series": "O K edges: added H atoms in amorphous In–Zn oxide (In:Zn = 1:2)", "cell": {"name": "cell 4, site 88", "atoms_with_no_defect": "In24 Zn48 O84", "side_Å": 12.48, "film's_density_g/cm³": 6.17}, "charge": "+1", "hydrogen_is": "a hydroxyl", "atoms_within_4_Å_of_the_defect_or_described_below,_by_their_numbers_in_this_cell,_xyz_in_Å": "H 156: 0.00 0.00 0.00; O 132: 0.19 -0.61 0.73; O 76: -0.20 1.10 -1.58; Zn 37: 0.58 -0.81 -2.12; Zn 62: -2.03 1.13 -0.92; O 143: 2.21 -0.06 -1.18; In 10: 2.40 -0.56 0.98; In 6: -1.85 -0.93 1.66; In 18: 1.76 1.99 -0.68; O 123: 0.49 2.64 0.88; O 145: -2.83 -0.49 -0.20; Zn 61: 0.54 -2.85 0.37; O 127: -1.10 -1.73 -2.43; O 128: -1.46 -2.77 0.77; Zn 66: -2.25 -2.20 -0.93; Zn 30: -1.14 2.33 2.02; O 88: -1.46 0.71 2.94; O 90: -2.32 2.54 0.46; O 152: 1.14 -3.00 -1.47; O 135: 3.09 1.49 1.01; O 110: 1.83 -0.03 3.10; Zn 45: -0.78 3.60 -0.46; O 114: 2.28 -2.58 1.42", "O": "atom 132", "is": "a hydroxyl's O", "neighbours_(and_how_many_O_each_metal_has)": "In at 2.22 Å (6 O), In at 2.26 Å (6 O), Zn at 2.29 Å (5 O); H at 0.973 Å", "from_the_defect_Å": 0.97, "in_the_perfect_film": "Zn at 2.03 Å (5 O), In at 2.14 Å (6 O), Zn at 2.15 Å (4 O), In at 2.19 Å (5 O)", "moved_from_there_Å": 0.29, "initial-state_shift_in_r²SCAN_eV": 0.67, "of_which_the_change_from_the_perfect_film_eV": 1.14, "absorption_in_the_perfect_film": {"cross-section_in_Mb_at_every_0.5_eV_from_528_eV": {"r²SCAN, whole hole": "0.00 0.00 0.00 0.00 0.02 0.05 0.13 0.26 0.42 0.60 0.80 0.97 1.00 0.88 0.82 0.80 0.64 0.52 0.54 0.59 0.61 0.68 0.78 0.80 0.68 0.52 0.43 0.41 0.43 0.43 0.41 0.40 0.38 0.37 0.36 0.37 0.37 0.35 0.33 0.30 0.29", "r²SCAN, half a hole": "0.00 0.00 0.00 0.02 0.06 0.11 0.19 0.29 0.41 0.62 0.87 1.00 0.97 0.94 1.02 0.91 0.72 0.67 0.71 0.71 0.73 0.83 0.94 0.96 0.84 0.65 0.55 0.56 0.55 0.51 0.50 0.49 0.47 0.46 0.45 0.44 0.43 0.41 0.37 0.33 0.35", "LAK, whole hole": "0.00 0.00 0.00 0.00 0.02 0.06 0.14 0.26 0.42 0.59 0.80 0.97 0.98 0.84 0.79 0.77 0.61 0.50 0.51 0.57 0.60 0.66 0.74 0.76 0.66 0.51 0.42 0.40 0.41 0.41 0.41 0.39 0.38 0.37 0.37 0.37 0.37 0.35 0.32 0.30 0.28"}, "peaks_in_eV_(and_Mb)": {"r²SCAN, whole hole": "533.8 (1.01), 539.3 (0.81)", "r²SCAN, half a hole": "533.6 (1.00), 535.0 (1.02), 539.3 (0.97)", "LAK, whole hole": "533.7 (1.00), 539.3 (0.77)"}, "edge_eV": {"r²SCAN, whole hole": 531.48, "r²SCAN, half a hole": 531.32, "LAK, whole hole": 531.45}, "mean_energy_eV": {"r²SCAN, whole hole": 538.38, "r²SCAN, half a hole": 538.52, "LAK, whole hole": 538.38}}, "absorption_with_the_defect": {"cross-section_in_Mb_at_every_0.5_eV_from_528_eV": {"r²SCAN, whole hole": "0.00 0.00 0.00 0.00 0.00 0.00 0.00 0.01 0.03 0.10 0.21 0.37 0.57 0.82 1.15 1.35 1.22 0.96 0.84 0.79 0.75 0.77 0.83 0.79 0.66 0.59 0.62 0.61 0.52 0.42 0.38 0.39 0.42 0.43 0.41 0.39 0.41 0.41 0.40 0.41 0.40", "r²SCAN, half a hole": "0.00 0.00 0.00 0.00 0.00 0.00 0.01 0.02 0.06 0.12 0.20 0.30 0.45 0.70 0.95 1.03 0.99 0.96 0.90 0.79 0.80 0.92 1.00 1.00 0.95 0.85 0.87 0.85 0.68 0.55 0.52 0.55 0.55 0.51 0.48 0.49 0.50 0.49 0.48 0.48 0.45", "LAK, whole hole": "0.00 0.00 0.00 0.00 0.00 0.00 0.00 0.01 0.03 0.08 0.19 0.33 0.52 0.76 1.09 1.39 1.33 1.03 0.85 0.80 0.74 0.73 0.78 0.77 0.66 0.57 0.58 0.60 0.54 0.44 0.37 0.36 0.39 0.42 0.42 0.39 0.39 0.41 0.40 0.40 0.40"}, "peaks_in_eV_(and_Mb)": {"r²SCAN, whole hole": "535.5 (1.35), 539.1 (0.84), 544.4 (0.43)", "r²SCAN, half a hole": "535.4 (1.03), 539.5 (1.00), 541.2 (0.88), 543.8 (0.56)", "LAK, whole hole": "535.6 (1.42), 539.2 (0.79)"}, "edge_eV": {"r²SCAN, whole hole": 533.13, "r²SCAN, half a hole": 533.27, "LAK, whole hole": 533.23}, "mean_energy_eV": {"r²SCAN, whole hole": 539.25, "r²SCAN, half a hole": 539.82, "LAK, whole hole": 539.26}}, "change_from_the_perfect_film_eV": {"edge": {"r²SCAN, whole hole": 1.65, "r²SCAN, half a hole": 1.96, "LAK, whole hole": 1.78}, "mean energy": {"r²SCAN, whole hole": 0.87, "r²SCAN, half a hole": 1.3, "LAK, whole hole": 0.88}}, "run_times": ["r²SCAN ground state, with core levels and field gradients, in VASP, 2 runs (156 to 157 atoms): 488 to 675 s each on 16 vCPUs (AMD EPYC, Intel Xeon).", "r²SCAN single point with a core hole, and its absorption at that density, in VASP, 2 runs (156 to 157 atoms): 1,562 to 2,807 s each on 16 vCPUs (AMD EPYC, Intel Xeon).", "r²SCAN single point with half a core hole, and its absorption at that density, in VASP, 2 runs (156 to 157 atoms): 1,317 to 1,564 s each on 16 vCPUs (AMD EPYC).", "LAK single point with a core hole, and its absorption at that density, in VASP, 2 runs (156 to 157 atoms): 1,568 to 1,721 s each on 16 vCPUs (Intel Xeon).", "LAK ground state, with core levels and field gradients, in VASP, 2 runs (156 to 157 atoms): 681 to 768 s each on 16 vCPUs (AMD EPYC)."]}